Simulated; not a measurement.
{"film": "amorphous Al₂O₃", "gas": "Ne", "method": "Plane-wave PAW DFT in VASP 6.6.1, at Γ, in fixed periodic cells with one neutral molecule or atom of the gas. The learned potential PET-MAD-S 1.6, with D3, proposed the sites and paths, and chose the optimiser's steps. Any structure here was then relaxed on r²SCAN+rVV10's own forces, with a cutoff of 400 eV and VASP's standard PAW datasets for most non-metals. Those settings also gave the vibrations, and leave multiple bonds such as N₂'s about 1% too long. Energies are single points at those structures, with more accurate datasets and a cutoff of 600 eV, in r²SCAN+rVV10, rev-vdW-DF2, PBE0-D3(BJ) and r²SCAN. The last lacks long-range dispersion, and any of them may prefer another site or path than the first's. Spin is assumed to be absent. Energies have no zero-point or thermal term, unless they say so.", "cells": "The film is modelled by 6 periodic cells, with no surface, which were chosen from 8 for a low energy and a wide gap. First the learned potential PET-MAD-S 1.6 quenched them from the melt at a median of about 60 K/ps, with springs to keep hot anions from pairing. r²SCAN, in an earlier build of our DFT code, then aged each by keeping whichever of over 100 local disturbances lowered it, and r²SCAN+rVV10 relaxed it to zero stress. This case tried 5 of them, with their atoms relaxed again in VASP.", "check_against_measurements": "This case has no verdict of its own. r²SCAN+rVV10's medians, with zero-point energy, were compared with measurements by marks that were set beforehand. Plain, melt-quenched amorphous SiO₂ passes, against silica glass. For He, Ne, H₂, O₂, Ar and N₂ the barriers to diffusion are off by 0.11 eV (14%) on average, and the permeabilities, at 200 to 1,000 °C, by a factor of 5. With Kr too, the permeabilities' activation energies are off by 0.16 eV (19%). Ar's barriers are too high, and O₂'s and N₂'s too low. SiO₂ of ordinary density that was built by bond switching is too open: its permeabilities are about 30 times too high, and their activation energies just miss their mark of 25%. A looser set of four barriers to diffusion, whose real films may differ from these cells, is off by 44%, and misses its mark of 35%. He's in amorphous ZrSiO₄ is within 1%, and water's is too low by under 10% in SiO₂ and by about a quarter in porous SiCOH, but H₂'s in hydrogenated carbon is six times too high. Against membranes that probably have pores or defects, with no mark, the activation energies of He and H₂ in SiC:H are six to eight times too high, and in the most methylated SiCOH, He's is about 20% too high and CO₂'s a third of the measured one. So a deposited film may pass a gas far more easily than these cells do.", "known_errors": "These are of the barrier to permeation in r²SCAN+rVV10, with percentages of the values' mean size. A case's cells scatter by 0.42 eV (37%) on average, as a standard deviation, so a median of five is itself rough. In cells of 22 films, nearly all of light elements, eight k-points or single points in a second code (our DFT code) each moved it by under 0.01 eV (under 1%) on average. Relaxing at the final settings moved it by 0.02 eV (1%), mostly through one cell that fell by a fifth. In the learned potential, eight copies of the cell with one molecule lowered it by 0.04 eV (3%) on average, and by up to 0.12 eV, in the 20 that converged. A harder search from another seed gave the same value, to 0.03 eV, in 24 of 28 cells, a lower one in two, a higher one in one, and no path in one. ", "film_alone": {"atoms_in_a_cell": {"Al": 44, "O": 66}, "density_g_per_cm3": 3.18, "median_gap_at_Γ_eV": {"r²SCAN+rVV10": 4.31, "rev-vdW-DF2": 3.71, "PBE0-D3(BJ)": 6.23, "r²SCAN": 4.39}}, "definitions": "A cell's path is the lowest that was found on which the gas can go on without end, in any one direction, through the periodic film. A window is a narrow place between two voids, and a top is a maximum of the energy along a path. The barrier to permeation is the highest top's energy minus the free gas's, and is negative where the whole path lies below that. The barrier to diffusion is that top's energy minus the cell's lowest site's, for a gas that has come to equilibrium among the sites. The gas has to stay whole, with no new covalent bond, though it may bind to a metal's ion, and H₂O, NH₃, HF and H₂ to any cation. Nothing here includes pinholes, cracks, grain boundaries, pores wider than a cell or transport after a reaction, any of which can carry far more in a real film. The potential searched the windows, dropping any hop in which the gas reacts, and it alone shows that a path joins up. DFT converged those of its tops that could be the highest, and their rivals, and then relaxed to both sides of the highest. A ring is a loop of the film's bonds at that top. The gas is followed in straight lines from the top to the minima on both sides, and may cross the smallest ring well before or after the top, which counts only if that ring is still whole. A larger ring is also named if one was found around the gas at the top. A top's lowest vibration is taken for the one along the path, and is left out. The gas's vibrations are harmonic, with the film held. One whose force constant is negative or under 0.05 eV/Å² is listed as soft, and is raised to that wherever it's used. The film's strain energy is that of its atoms as they stand, with the gas taken away, minus the relaxed film's. Two of the film's atoms count as bonded up to 0.33 Å beyond their covalent radii's sum, but not a metal to a metal, Si or Ge, nor two cations that only share an edge. A bond is listed as broken or made only if their distance also changes by more than 0.5 Å.", "cells_with_a_value": 5, "median_barrier_to_permeation_eV": {"r²SCAN+rVV10": 2.83, "rev-vdW-DF2": 3.09, "PBE0-D3(BJ)": 2.96, "r²SCAN": 2.96}, "methods_with_dispersion_agree_on_that": {"on_the_sign": true, "spread_eV": 0.26, "as_a_percent_of_r²SCAN+rVV10's": 9}, "median_barrier_to_diffusion_eV": {"r²SCAN+rVV10": 2.62, "rev-vdW-DF2": 2.71, "PBE0-D3(BJ)": 2.57, "r²SCAN": 2.6}, "r²SCAN+rVV10's_medians_with_the_gas's_zero-point_energy_eV": {"permeation": 2.88, "diffusion": 2.64}, "rough_permeability": {"about": "By transition-state theory at each cell's highest top alone: (kT/h) × (q_top/q_gas) × exp(−E/kT) × L²/(3V) ÷ RT. E is the barrier to permeation with no zero-point energy, L the path's repeat and V the cell's volume. q_top is the partition function of the gas's vibrations there, less the lowest, and q_gas the free ideal gas's in a unit volume, both from the bottoms of their wells. Every method takes r²SCAN+rVV10's vibrations. For a dilute gas, the flux through a film is this times the difference in pressure, divided by the thickness. It leaves out other paths and tops, tunnelling, the film's own motion and any change in the film on heating. It's therefore uncertain by a power of ten at best, and by many where the barrier is high, the film is cold or the cells differ.", "median_log10_of_mol_per_m_s_Pa": {"25 °C": {"r²SCAN+rVV10": -62.2, "rev-vdW-DF2": -66.5, "PBE0-D3(BJ)": -64.4, "r²SCAN": -64.5}, "200 °C": {"r²SCAN+rVV10": -44.4, "rev-vdW-DF2": -47.1, "PBE0-D3(BJ)": -45.7, "r²SCAN": -45.8}, "400 °C": {"r²SCAN+rVV10": -35.3, "rev-vdW-DF2": -37.2, "PBE0-D3(BJ)": -36.3, "r²SCAN": -36.3}}, "r²SCAN+rVV10's_in_each_cell": {"25 °C": [-72.7, -59.8, -58.2, -68.0, -62.2], "200 °C": [-51.0, -42.9, -41.9, -48.1, -44.4], "400 °C": [-40.0, -34.3, -33.7, -38.0, -35.3]}}, "by_cell": {"cell 1": {"search": "The potential tried 74 windows and relaxed 32 hops among 30 sites, in 19,860 force calls. The path repeats after 10.5 Å. DFT was run at 2 of its 5 tops, and at 2 of rival paths.", "highest_top": {"energy_above_the_free_gas_eV": {"r²SCAN+rVV10": 3.44, "rev-vdW-DF2": 3.48, "PBE0-D3(BJ)": 3.55, "r²SCAN": 3.59}, "r²SCAN+rVV10": {"it_is": "a converged saddle", "zero-point_energy_above_the_free_gas's_eV": 0.04, "gas's_wavenumbers_per_cm": [260, 420], "nearest_contacts_Å": "Ne···O 2.17, Ne···O 2.28, Ne···O 2.31, Ne···Al 2.37, Ne···O 2.54, Ne···Al 2.57", "gas's_Bader_charge": -0.06, "from_its_centre_to_the_untouched_film's_nearest_atom_Å": 0.68, "film's_largest_move_Å": "Al 1.72", "film's_strain_energy_eV": 2.4, "part_of_that_which_stays_once_the_film_is_relaxed_without_the_gas_eV": 1.9, "film's_bonds_changed": {"broken": {"Al–O": 1}, "made": {"Al–O": 3}}, "film's_atoms_within_4_Å_of_that_centre": "O -1.50 1.53 -0.34; O 0.21 -1.88 -1.27; O 1.95 -0.75 1.00; Al 1.08 -2.08 0.38; O 0.61 1.41 2.03; Al -0.59 2.30 1.00; O -0.29 -2.47 1.34; Al 2.24 0.76 1.76; Al -1.56 -1.86 -1.80; Al -1.19 2.29 -1.87; O 0.43 1.40 -2.85; O 2.82 -0.66 -1.53; Al -1.11 -1.58 2.68; O -1.51 0.07 2.95; Al 1.71 -1.82 -2.28; O -2.71 -0.48 -2.14; O -2.40 -2.56 -0.41; O 0.11 3.43 -1.47; O -2.18 2.73 1.61; Al 3.70 -0.99 0.31; Al -0.37 1.42 3.64; O 3.77 0.83 0.74; O 0.32 3.80 1.02; Al -3.09 2.52 0.07"}}, "barrier_to_diffusion_eV": {"r²SCAN+rVV10": 3.29, "rev-vdW-DF2": 3.15, "PBE0-D3(BJ)": 3.24, "r²SCAN": 3.3}, "the_step_across_that_top_in_r²SCAN+rVV10": {"gas's_move_Å": 4.9, "film's_largest_move_Å": 0.3, "smallest_ring_found_that_the_gas_passes_through": "Al₆O₆", "top_above_the_minima_on_its_two_sides,_at_the_relaxations'_settings_eV": [1.24, 1.34]}}, "cell 2": {"search": "The potential tried 73 windows and relaxed 62 hops among 36 sites, in 24,205 force calls. The path repeats after 15.2 Å. DFT was run at 1 of its 8 tops, and at 3 of rival paths.", "highest_top": {"energy_above_the_free_gas_eV": {"r²SCAN+rVV10": 2.68, "rev-vdW-DF2": 3.03, "PBE0-D3(BJ)": 2.79, "r²SCAN": 2.81}, "r²SCAN+rVV10": {"it_is": "a converged saddle", "zero-point_energy_above_the_free_gas's_eV": 0.05, "gas's_wavenumbers_per_cm": [380, 480], "nearest_contacts_Å": "Ne···O 2.13, Ne···O 2.17, Ne···O 2.23, Ne···Al 2.26, Ne···O 2.33, Ne···O 2.34", "gas's_Bader_charge": -0.08, "from_its_centre_to_the_untouched_film's_nearest_atom_Å": 1.81, "film's_largest_move_Å": "O 0.43", "film's_strain_energy_eV": 0.76, "film's_bonds_changed": {"broken": {"Al–O": 1}}, "film's_atoms_within_4_Å_of_that_centre": "O 1.14 1.76 -0.37; O -0.06 -1.46 -1.60; O -1.16 -1.49 1.20; Al -0.02 -2.26 0.04; O -1.56 1.61 0.65; O 0.18 0.82 2.18; Al 0.92 1.09 -2.01; Al -1.61 0.22 1.87; O 1.75 -1.83 -0.14; Al 0.07 2.32 1.08; O -0.65 0.79 -2.72; Al 1.70 -1.80 -1.93; Al -1.40 -1.05 -2.64; O 1.95 -0.18 -2.80; Al 1.53 0.48 3.20; O 0.69 -3.11 1.69; O 2.17 -1.16 2.79; Al -0.78 -2.59 2.56; Al 2.50 -2.48 1.31; Al -2.81 2.56 -0.04; O -3.47 -0.38 1.71; O -1.57 -0.70 3.50; Al 1.91 3.33 -0.80; O -2.99 -0.20 -2.60"}}, "barrier_to_diffusion_eV": {"r²SCAN+rVV10": 2.3, "rev-vdW-DF2": 2.43, "PBE0-D3(BJ)": 2.25, "r²SCAN": 2.29}, "the_step_across_that_top_in_r²SCAN+rVV10": {"gas's_move_Å": 5.3, "film's_largest_move_Å": 0.2, "smallest_ring_found_that_the_gas_passes_through": "Al₅O₅", "top_above_the_minima_on_its_two_sides,_at_the_relaxations'_settings_eV": [1.99, 2.16]}}, "cell 3": {"search": "The potential tried 74 windows and relaxed 55 hops among 41 sites, in 26,394 force calls. The path repeats after 10.4 Å. DFT was run at 1 of its 3 tops, and at 2 of rival paths.", "highest_top": {"energy_above_the_free_gas_eV": {"r²SCAN+rVV10": 2.57, "rev-vdW-DF2": 2.86, "PBE0-D3(BJ)": 2.7, "r²SCAN": 2.7}, "r²SCAN+rVV10": {"it_is": "a converged saddle", "zero-point_energy_above_the_free_gas's_eV": 0.05, "gas's_wavenumbers_per_cm": [320, 480], "nearest_contacts_Å": "Ne···Al 2.01, Ne···O 2.14, Ne···Al 2.20, Ne···O 2.22, Ne···O 2.32, Ne···O 2.37", "gas's_Bader_charge": -0.08, "from_its_centre_to_the_untouched_film's_nearest_atom_Å": 1.82, "film's_largest_move_Å": "O 0.43", "film's_strain_energy_eV": 0.76, "film's_bonds_changed": "none", "film's_atoms_within_4_Å_of_that_centre": "Al 1.24 1.09 1.15; O 0.97 -0.59 1.82; Al -1.64 -0.87 -1.17; O -1.37 0.87 -1.51; O 0.11 -1.71 -1.56; O 1.13 2.05 -0.39; O -1.39 -1.98 0.31; Al -0.06 1.99 -1.82; O 0.04 2.08 1.96; Al 0.13 -2.93 -0.19; Al -0.29 -1.46 2.78; O -2.37 1.09 1.84; O -3.35 -0.44 -0.47; O 2.75 0.99 2.00; Al -3.32 1.19 0.27; Al 1.10 -1.79 -2.99; Al -1.17 1.49 3.16; O 1.95 -3.26 -0.34; O -0.76 -0.09 3.77; O 1.07 1.91 -3.19; Al 2.20 -0.43 3.16; O -2.26 -1.92 -2.53; Al -0.41 3.64 1.35; O 0.40 -3.66 1.54"}}, "barrier_to_diffusion_eV": {"r²SCAN+rVV10": 2.5, "rev-vdW-DF2": 2.6, "PBE0-D3(BJ)": 2.48, "r²SCAN": 2.49}, "the_step_across_that_top_in_r²SCAN+rVV10": {"gas's_move_Å": 3.7, "film's_largest_move_Å": 0.5, "smallest_ring_found_that_the_gas_passes_through": "Al₅O₅", "top_above_the_minima_on_its_two_sides,_at_the_relaxations'_settings_eV": [0.69, 2.51]}}, "cell 4": {"search": "The potential tried 71 windows and relaxed 37 hops among 29 sites, in 20,440 force calls. The path repeats after 10.8 Å. DFT was run at 2 of its 9 tops, and at 0 of rival paths.", "highest_top": {"energy_above_the_free_gas_eV": {"r²SCAN+rVV10": 3.15, "rev-vdW-DF2": 3.42, "PBE0-D3(BJ)": 3.26, "r²SCAN": 3.29}, "r²SCAN+rVV10": {"it_is": "a converged saddle", "zero-point_energy_above_the_free_gas's_eV": 0.05, "gas's_wavenumbers_per_cm": [350, 450], "nearest_contacts_Å": "Ne···Al 2.17, Ne···O 2.20, Ne···O 2.21, Ne···O 2.25, Ne···Al 2.34, Ne···O 2.34", "gas's_Bader_charge": -0.08, "from_its_centre_to_the_untouched_film's_nearest_atom_Å": 1.81, "film's_largest_move_Å": "Al 0.74", "film's_strain_energy_eV": 1.34, "film's_bonds_changed": {"broken": {"Al–O": 2}, "made": {"Al–O": 1}}, "film's_atoms_within_4_Å_of_that_centre": "Al -1.84 1.14 -0.16; O 1.01 -1.82 -0.68; O 1.89 0.66 0.92; O -2.14 -0.66 -0.17; Al 2.17 -0.88 0.13; O -0.88 1.77 1.26; O -0.97 1.45 -1.61; Al 0.60 1.01 2.28; Al -1.52 -1.41 -1.72; O 0.28 -0.63 2.67; Al 0.53 2.32 -1.68; O 1.99 1.51 -2.03; O 0.73 3.28 -0.15; Al 0.46 -3.37 -0.29; O -0.44 -1.30 -3.21; O -1.29 -3.04 -1.16; Al -3.00 -1.36 1.24; O 3.42 -0.80 -1.13; Al -0.59 3.62 1.13; Al 3.14 1.79 1.32; O -3.33 2.02 0.04; O 3.29 -1.76 1.15; O -0.59 -3.73 1.15; O -2.18 -1.66 2.88"}}, "barrier_to_diffusion_eV": {"r²SCAN+rVV10": 3.15, "rev-vdW-DF2": 3.25, "PBE0-D3(BJ)": 3.11, "r²SCAN": 3.15}, "the_step_across_that_top_in_r²SCAN+rVV10": {"gas's_move_Å": 5.1, "film's_largest_move_Å": 1.0, "smallest_ring_found_that_the_gas_passes_through": "Al₅O₅", "top_above_the_minima_on_its_two_sides,_at_the_relaxations'_settings_eV": [1.71, 3.16]}}, "cell 5": {"search": "The potential tried 73 windows and relaxed 41 hops among 38 sites, in 21,758 force calls. The path repeats after 14.9 Å. DFT was run at 1 of its 11 tops, and at 2 of rival paths.", "highest_top": {"energy_above_the_free_gas_eV": {"r²SCAN+rVV10": 2.83, "rev-vdW-DF2": 3.09, "PBE0-D3(BJ)": 2.96, "r²SCAN": 2.96}, "r²SCAN+rVV10": {"it_is": "a converged saddle", "zero-point_energy_above_the_free_gas's_eV": 0.05, "gas's_wavenumbers_per_cm": [290, 470], "nearest_contacts_Å": "Ne···O 2.19, Ne···O 2.19, Ne···Al 2.36, Ne···O 2.37, Ne···Al 2.37, Ne···Al 2.38", "gas's_Bader_charge": -0.09, "from_its_centre_to_the_untouched_film's_nearest_atom_Å": 1.62, "film's_largest_move_Å": "O 0.83", "film's_strain_energy_eV": 1.07, "film's_bonds_changed": {"broken": {"Al–O": 1}, "made": {"Al–O": 3}}, "film's_atoms_within_4_Å_of_that_centre": "O -2.07 0.71 0.03; O 1.91 -1.05 -0.15; Al 2.07 0.66 -0.92; O -0.51 -1.67 1.60; Al -1.17 1.64 -1.25; Al -2.02 -0.93 0.86; O 1.55 1.78 0.42; O 0.57 1.39 -1.94; Al 1.33 -1.55 1.46; O -2.08 -1.62 -0.79; Al 1.39 1.58 2.15; O 1.79 -0.10 2.45; Al 1.81 -1.87 -1.72; O 2.15 -0.36 -2.58; Al -3.13 -0.17 -1.42; O 0.38 -2.84 -1.96; O -0.10 1.80 2.99; O -2.41 1.17 -2.38; Al -1.26 -3.06 -1.39; O -0.93 3.36 -1.33"}}, "barrier_to_diffusion_eV": {"r²SCAN+rVV10": 2.62, "rev-vdW-DF2": 2.71, "PBE0-D3(BJ)": 2.57, "r²SCAN": 2.6}, "the_step_across_that_top_in_r²SCAN+rVV10": {"gas's_move_Å": 4.7, "film's_largest_move_Å": 0.6, "smallest_ring_found_that_the_gas_passes_through": "Al₄O₄", "top_above_the_minima_on_its_two_sides,_at_the_relaxations'_settings_eV": [1.45, 1.67]}}}, "run_times": ["r²SCAN+rVV10 relaxation and vibrations of the free gas, in VASP (1 atoms): 50 s on 16 vCPUs (AMD EPYC).", "single points in r²SCAN+rVV10, then rev-vdW-DF2, then r²SCAN, then PBE0-D3(BJ), in VASP, 16 runs (1 to 111 atoms): 209 to 1,920 s each on 16 vCPUs (AMD EPYC, Intel Xeon).", "r²SCAN+rVV10 relaxation of the film alone, in VASP, 10 runs (110 atoms): 95 to 415 s each on 16 vCPUs (AMD EPYC, Intel Xeon).", "the search for sites and paths with the learned potential PET-MAD-S 1.6, 5 runs (111 atoms): 3,172 to 4,577 s each on 16 vCPUs (AMD EPYC).", "r²SCAN+rVV10 relaxation of the gas at a site, in VASP, 14 runs (111 atoms): 106 to 330 s each on 16 vCPUs (AMD EPYC, Intel Xeon).", "r²SCAN+rVV10 search for the saddle at a top, in VASP, 16 runs (111 atoms): 228 to 3,669 s each on 16 vCPUs (AMD EPYC, Intel Xeon).", "r²SCAN+rVV10 relaxations from both sides of the highest top, in VASP, 5 runs (111 atoms): 748 to 1,689 s each on 16 vCPUs (AMD EPYC, Intel Xeon).", "single points in r²SCAN+rVV10, in VASP, 10 runs (110 atoms): 176 to 299 s each on 16 vCPUs (AMD EPYC).", "r²SCAN+rVV10 vibrations of the gas in the held film, in VASP, 10 runs (111 atoms): 250 to 494 s each on 16 vCPUs (AMD EPYC, Intel Xeon)."]}